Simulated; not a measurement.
{"formula": "K3Bi3ZrS8", "space_group": "R-3m", "property": "effective masses", "method": {"name": "r²SCAN+rVV10 without spin–orbit coupling or phonons, as the bare bands' conductivity masses, averaged over each edge's carriers at 300 K", "program": "The DFT code and BoltzTraP2 26.3.1", "known_error": "Without spin–orbit coupling, masses in compounds of Tl, Pb, Bi, Po or At can be far off, and in our tests on two lead chalcogenides were about four times the measured ones or more."}, "notes": ["A carrier's mass is the harmonic mean over directions.", "The distance to the next band is the least at one k-point, among the states within 0.1 eV of the edge.", "Spin–orbit coupling on its heavy atoms can change the masses markedly.", "Coordinates of k are in the reciprocal axes of the conventional cell.", "The remaining notes are on the crystal's structure and ground state.", "Without spin–orbit coupling, the gap in r²SCAN+rVV10 of a compound of Pb, Bi or Po can be far wider than the real one, as it is in PbTe and Bi₂Te₃.", "With spin–orbit coupling a gap in r²SCAN+rVV10 is usually too narrow, so it needn't be nearer the real one than the gap without."], "structure": {"cell": {"a": 8.024, "c": 22.3}, "sites": [["K", "9d", 0.5, 0, 0.5], ["Bi", "9e", 0.5, 0, 0], ["Zr", "3a", 0, 0, 0], ["S", "6c", 0, 0, 0.2616], ["S", "18h", 0.1547, 0.8453, 0.0659]], "relaxed_in": "r²SCAN+rVV10", "starting_structure": "a calculated one from the Alexandria database"}, "values": {"electron_mass_mₑ": 0.45, "electron_masses_by_direction_mₑ": {"in the ab plane": 0.31, "along c": 6.8}, "electron_density_of_states_mass_mₑ": 0.75, "effective_density_of_conduction_states_at_300_K_per_cm3": 1.6e+19, "conduction_bottom_at": "zone-boundary point k = (0, 0, 1.5)", "distance_to_the_next_conduction_band_eV": 0.42, "hole_mass_mₑ": 0.98, "hole_masses_by_direction_mₑ": {"in the ab plane": 0.68, "along c": 9.8}, "hole_density_of_states_mass_mₑ": 8.1, "effective_density_of_valence_states_at_300_K_per_cm3": 5.8e+20, "valence_top_at": "zone-boundary point k = (0.5, 0, 0.5)", "distance_to_the_next_valence_band_eV": 0.0}, "ground_state": {"method": "r²SCAN+rVV10", "program": "dft", "energy_above_hull_meV_per_atom": 2, "magnetic_order": "none"}, "run_times": {"this_property": ["r²SCAN+rVV10 single point with band energies (15 atoms, 25 k-points, bands at 19 k-points): 20 s on 4 vCPUs (Intel Xeon).", "r²SCAN+rVV10 single point with band energies, 5 runs (15 atoms, 25 k-points): from 22 s (bands at 255 k-points) to 32 s (bands at 320 k-points) on 16 vCPUs (Intel Xeon), summing to 2.2 min.", "BoltzTraP2, band interpolation and Boltzmann transport (15 atoms, 5 bands, 637 irreducible k-points): 10 s on 4 vCPUs (Intel Xeon).", "Together these used 37 vCPU-minutes."]}}